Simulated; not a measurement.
{"formula": "Ba2In2Al", "space_group": "C2/m", "property": "plasma frequency and Fermi velocity", "method": {"name": "r²SCAN", "program": "The DFT code and BoltzTraP2 26.3.1", "known_error": "In our tests on 28 metals, its plasma frequencies missed the measured ones by 13% in the median and were mostly too high, most of all in the magnets Fe and FeSn, at 1.7 and 2.6 times the measured."}, "notes": ["BoltzTraP2 interpolated the bands from 1234 irreducible k-points. The sums over the Fermi surface are at 300 K, without spin–orbit coupling. The plasma frequency is Drude's, unscreened. All electrons are taken to have one mean free path λ, which isn't calculated. Correlations that make electrons heavier are left out."], "structure": {"cell": {"a": 13.159, "b": 4.784, "c": 12.54, "beta": 117.2}, "sites": [["Ba", "4i", 0.0033, 0, 0.1563], ["Ba", "4i", 0.1907, 0, 0.6136], ["In", "4i", 0.3172, 0, 0.9418], ["In", "4i", 0.4848, 0, 0.6176], ["Al", "4i", 0.3034, 0, 0.1654]], "relaxed_in": "r²SCAN", "starting_structure": "a calculated one from the Alexandria database"}, "values": {"plasma_frequency_eV": 2.34, "rms_fermi_velocity_1e5_m_per_s": 4.17, "resistivity_times_mean_free_path_1e-16_ohm_m2": 38.9, "lowest_plasma_frequency_eV": 1.38, "highest_plasma_frequency_eV": 3.26, "resistivity_times_mean_free_path_along_best_axis_1e-16_ohm_m2": 20.0, "resistivity_times_mean_free_path_along_worst_axis_1e-16_ohm_m2": 103}, "ground_state": {"method": "r²SCAN", "program": "dft", "energy_above_hull_meV_per_atom": 24, "magnetic_order": "none"}, "notes_on_the_results": {"notes": ["The plasma frequency is 3.26 eV along b, 1.96 at 10° from a and 1.38 at 10° from the normal to the ab plane, with a root mean square of 2.34. On their own k-mesh, these sums have 0.42 states per eV and atom at the Fermi level.", "The resistivity times λ is 20.0 × 10⁻¹⁶ Ω m² along b, 57.2 at 9° from a and 103 at 9° from the normal to the ab plane, with a harmonic mean of 38.9."]}, "run_times": {"this_property": ["r²SCAN single point with band energies, 7 runs (10 atoms, 128 k-points): from 11 s (bands at 69 k-points) to 44 s (bands at 1,234 k-points) on 16 vCPUs (AMD EPYC), summing to 2.7 min.", "BoltzTraP2, band interpolation and Boltzmann transport, 4 runs (10 atoms, 6 bands): from 2 s (69 irreducible k-points) to 11 s (1,234 irreducible k-points) on 4 vCPUs (AMD EPYC), summing to 20 s.", "Together these used 44 vCPU-minutes."]}}